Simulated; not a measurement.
{"formula": "V2AlC", "space_group": "P6_3/mmc", "property": "relaxed structure and ground state", "method": {"name": "r²SCANh", "program": "dft", "in_general": "The crystal is relaxed with density functional theory in a plane-wave PAW code, using r²SCANh, a hybrid of r²SCAN with a tenth of exact exchange, with spin. DFT starts from a learned potential's guess (PET-MAD or PET-OMat) where that lies near the starting structure, and from the starting structure too where the guess goes far. A few collinear magnetic orders are tried wherever a moment survives, and the relaxation keeps the starting symmetry unless such an order lowers it. All this is at 0 K, for perfectly ordered crystals, without zero-point energy, spin–orbit coupling, a Hubbard U or long-range dispersion forces. Here r²SCAN relaxes each crystal first and searches its magnetic orders. r²SCANh then relaxes it again on a coarser k-mesh, and its energy is corrected to the usual mesh by the change that r²SCAN shows between the two. That leaves an error of about 2 meV per atom in an insulator, and up to 20 in a metal. Where both functionals give a crystal no moments and a gap of over 0.15 eV, and r²SCAN shows that the coarser mesh displaces its structure, that is corrected in the same way."}, "notes": ["r²SCANh began from r²SCAN's result, and ran on a coarser k-mesh. Its energy is corrected to the usual mesh by the change that r²SCAN shows between the two, which in a metal leaves it uncertain by 5 to 20 meV per atom."], "structure": {"cell": {"a": 2.877, "c": 13.06}, "sites": [["V", "4f", "1/3", "2/3", 0.5851], ["Al", "2c", "1/3", "2/3", 0.25], ["C", "2a", 0, 0, 0]], "relaxed_in": "r²SCANh", "starting_structure": "a calculated one from the Materials Project", "before_relaxation": {"space_group": "P6_3/mmc", "cell": {"a": 2.888, "c": 13.105}, "sites": [["V", "4f", "1/3", "2/3", 0.5864], ["Al", "2c", "1/3", "2/3", 0.25], ["C", "2a", 0, 0, 0]]}}, "values": {"volume_Å3_per_atom": 11.7, "density_g_per_cm3": 5.0, "band_gap_eV": 0.0, "magnetic_order": "none"}, "notes_on_the_results": {"notes": ["Relaxed V₂AlC: space group P6_3/mmc, 8 atoms in the primitive cell, 11.70 Å³ per atom, 5.00 g/cm³", "Neighbours: V has 3 C at 2.00 Å, 3 Al at 2.72 Å and 9 V (3 at 2.77 and 6 at 2.88 Å). Al has 6 V at 2.72 Å and 6 Al at 2.88 Å [anticuboctahedron]. C has 6 V at 2.00 Å [CV₆ octahedron].", "Formation energy: −0.626 eV per atom, from bcc V (space group Im-3m), fcc Al (space group Fm-3m) and graphite (space group P6_3/mmc).", "Magnetism: no moments. No lower state with moments came from a search in r²SCAN, or from a start with high spins in r²SCANh.", "r²SCAN had relaxed the crystal to 11.82 Å³ per atom.", "Band gap (r²SCANh): none, so it is a metal."]}, "run_times": {"this_calculation": ["r²SCAN single point, 13 runs: from 6 s (8 atoms, 432 k-points, spin-polarised, light settings) to 14 s (16 atoms, 216 k-points, spin-polarised, light settings) on 4 vCPUs, summing to 2.1 min.", "r²SCAN relaxation, 2 runs (8 atoms): 13 s (1,156 k-points, 5 steps) and 20 s (507 k-points, 6 steps) on 4 vCPUs (Intel Xeon).", "r²SCANh single point, 3 runs (8 atoms, 162 k-points): from 17 s to 2.4 min (spin-polarised) on 16 vCPUs, summing to 3.5 min.", "r²SCANh relaxation (8 atoms, 162 k-points, 4 steps): 52 s on 16 vCPUs (AMD EPYC).", "Together these used 81 vCPU-minutes."]}}